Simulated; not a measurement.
{"formula": "MnNiSb", "space_group": "F-43m", "property": "sound speeds, the Debye temperature, and rough estimates of the thermal conductivity", "method": {"name": "Christoffel's equation for sound, starting from the crystal as relaxed in PBE+D3", "program": "dft", "run_in": "PBE+D3", "by_quantity": ["Debye temperature, longitudinal speed of sound, transverse speed of sound: PBE+D3, from the elastic constants"], "in_general": "The elastic constants, from strained cells in the ground state's own method, give the speeds and the Debye temperature. Cahill's model gives the conductivity of a glass, and Slack's formula a rough one for the crystal, with no scattering calculated and the anharmonicity guessed from Poisson's ratio. In our test on 51 measured crystals, with r²SCAN's elastic constants, Slack's was typically off by a factor of 2.6, either way. The ground state's own program gives the stresses. Our own scripts fit the elastic constants to them, and apply the published formulas."}, "values": {"longitudinal_sound_speed_of_a_polycrystal_in_km/s": 4.98, "shear_sound_speed_of_a_polycrystal_in_km/s": 2.62, "Debye_mean_of_the_sound_speeds_in_km/s": 2.93, "highest_sound_speed_in_any_direction_in_km/s": 5.06, "lowest_sound_speed_in_any_direction_in_km/s": 2.46, "acoustic_impedance_of_a_polycrystal_in_MRayl": 39.0, "Debye_temperature_from_the_elastic_constants_in_K": 342, "least_lattice_thermal_conductivity_at_300_K_by_Cahill's_model_in_W/(m_K)": 0.8, "lattice_thermal_conductivity_at_300_K_by_Slack's_formula_in_W/(m_K)": null}, "structure": {"cell": {"a": 5.841}, "sites": [["Mn", "4a", 0, 0, 0], ["Ni", "4c", 0.25, 0.25, 0.25], ["Sb", "4b", 0.5, 0.5, 0.5]], "relaxed_in": "PBE+D3", "starting_structure": "a measured one from the Crystallography Open Database"}, "notes_on_the_results": {"notes": ["Sound, from the elastic constants by the DFT code's PBE+D3: in a polycrystal 4.98 km/s lengthwise and 2.62 in shear, from a bulk modulus of 123 GPa, a shear modulus of 53.8 GPa and a density of 7.85 g/cm³. Its acoustic impedance is 39.0 MRayl.", "The three waves' speeds in km/s are 4.87, 2.73 and 2.73 along a. Over all directions they range from 2.46 to 5.06.", "Debye temperature: 342 K, from a mean speed of 2.93 km/s, which is over the single crystal's directions and weights the slowest waves most.", "Cahill's model gives 0.80 W/(m K) at 300 K for the conductivity that its lattice would have as a glass, which is roughly the least that it could have.", "In PBE+D3 it is a metal, whose electrons carry and scatter heat, so Slack's estimate is left out."]}, "run_times": {"this_calculation": ["PBE+D3 relaxation in a fixed cell for the elastic constants, 2 runs (3 atoms, 18×18×18 k-mesh, spin-polarised): 94 s (3 steps) and 1.8 min (4 steps) on 16 vCPUs (AMD EPYC).", "PBE+D3 relaxation in a fixed cell for the elastic constants (3 atoms, 18×18×18 k-mesh, spin-polarised, 1 step): 17 s on 4 vCPUs (AMD EPYC).", "Together these used 56 vCPU-minutes."]}}